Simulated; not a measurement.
{"formula": "K", "space_group": "Im-3m", "property": "sound speeds, the Debye temperature, and rough estimates of the thermal conductivity", "method": {"name": "Christoffel's equation for sound, starting from the crystal as relaxed in optB86b-vdW", "program": "VASP 6.6.1", "run_in": "optB86b-vdW", "by_quantity": ["Debye temperature, longitudinal speed of sound, transverse speed of sound: optB86b-vdW, from the elastic constants"], "in_general": "The elastic constants, from strained cells in the ground state's own method, give the speeds and the Debye temperature. Cahill's model gives the conductivity of a glass, and Slack's formula a rough one for the crystal, with no scattering calculated and the anharmonicity guessed from Poisson's ratio. In our test on 51 measured crystals, with r²SCAN's elastic constants, Slack's was typically off by a factor of 2.6, either way. The ground state's own program gives the stresses. Our own scripts fit the elastic constants to them, and apply the published formulas."}, "values": {"longitudinal_sound_speed_of_a_polycrystal_in_km/s": 2.46, "shear_sound_speed_of_a_polycrystal_in_km/s": 1.2, "Debye_mean_of_the_sound_speeds_in_km/s": 1.26, "highest_sound_speed_in_any_direction_in_km/s": 2.87, "lowest_sound_speed_in_any_direction_in_km/s": 0.65, "acoustic_impedance_of_a_polycrystal_in_MRayl": 2.3, "Debye_temperature_from_the_elastic_constants_in_K": 91, "least_lattice_thermal_conductivity_at_300_K_by_Cahill's_model_in_W/(m_K)": 0.16, "lattice_thermal_conductivity_at_300_K_by_Slack's_formula_in_W/(m_K)": null}, "structure": {"cell": {"a": 5.196}, "sites": [["K", "2a", 0, 0, 0]], "relaxed_in": "optB86b-vdW", "starting_structure": "a measured one from the Crystallography Open Database"}, "notes_on_the_results": {"notes": ["Sound, from the elastic constants by VASP's optB86b-vdW: in a polycrystal 2.46 km/s lengthwise and 1.20 in shear, from a bulk modulus of 3.8 GPa, a shear modulus of 1.3 GPa and a density of 0.93 g/cm³. Its acoustic impedance is 2.3 MRayl.", "The three waves' speeds in km/s are 2.16, 1.76 and 1.76 along a. Over all directions they range from 0.65 to 2.87.", "Debye temperature: 91 K, from a mean speed of 1.26 km/s, which is over the single crystal's directions and weights the slowest waves most.", "Cahill's model gives 0.16 W/(m K) at 300 K for the conductivity that its lattice would have as a glass, which is roughly the least that it could have.", "In optB86b-vdW it is a metal, whose electrons carry and scatter heat, so Slack's estimate is left out."]}, "run_times": {"this_calculation": ["The learned potential PET-OMat, finite-difference Hessian to precondition DFT's relaxation, 2 runs (1 atom): 1 s each on 4 vCPUs (AMD EPYC).", "VASP, optB86b-vdW relaxation in a fixed cell for the elastic constants, 2 runs (1 atom, 18×18×18 k-mesh, 1 step): 56 to 95 s each on 16 vCPUs (AMD EPYC).", "Together these used 40 vCPU-minutes."]}}